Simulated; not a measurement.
{"formula": "Mg30NbVO32", "space_group": "P4/mmm", "property": "relaxed structure and formation energy", "method": {"name": "r²SCAN+U (U = 1 eV on V)", "program": "dft", "known_error": "On oxides and halides with a U in our tests, it missed measured formation enthalpies by 0.03 eV per atom and volumes by 1% on average. Its competing phases and elements may have used any of our builds. Put on one zero, their energies agreed within 0.13 meV per atom in nine of ten, but about one magnetic run in fifty ended in another state."}, "notes": ["A learned potential took the relaxation's first steps, and DFT finished it. No distortion of lower symmetry was looked for, except any that an order of spins or orbitals brings, so the crystal may be unstable against one.", "The hull is built from a list of measured and predicted phases of these elements, in the same method. Most of those were relaxed by a learned potential and then loosely by DFT, which in a few left the potential's cell as it was.", "The energies of the metals with a U, and of O₂, F₂ and Cl₂, each have a shift that is fitted to measured formation enthalpies.", "A label such as Mg1 counts that element's sites, in the structure's order.", "The formation energy is relative to hcp Mg, bcc Nb, V's fitted energy and O₂'s fitted energy.", "r²SCAN+U can choose the wrong magnetic order, or give one to a crystal that really has none."], "caution": "Some of these results are doubtful; see the notes after them.", "values": {"formation_energy_eV_per_atom": -2.947, "energy_above_hull_meV_per_atom": 50, "band_gap_eV": 1.46, "density_g_per_cm3": 3.8, "volume_Å3_per_atom": 9.45, "magnetic_order": "ferrimagnetic", "kind_of_order_is_decided_in_this_method": true, "net_moment_μB_per_formula_unit": 0.0, "dimensions_of_bonding": 3, "is_polar": false, "nearest_neighbours_Å": {"Mg–O": 2.01, "V–O": 2.14, "Nb–O": 2.22}, "neighbours": {"Mg1, Mg2 and Mg3": "6 O at 2.01 to 2.13 Å [MgO₆ octahedron]", "Mg4, Mg5, Mg6, Mg7 and Mg8": "6 O at 2.10 to 2.13 Å [MgO₆ octahedron, angles 87 to 95°]", "Nb": "6 O at 2.22 Å [NbO₆ octahedron]", "V": "6 O (4 at 2.14 and 2 at 2.15 Å) [VO₆ octahedron]", "O1 and O5": "5 Mg at 2.01 to 2.13 Å and 1 Nb at 2.22 Å", "O2 and O7": "5 Mg at 2.07 to 2.12 Å and 1 V at 2.14 to 2.15 Å", "O3, O4, O6 and O8": "6 Mg at 2.10 to 2.13 Å"}, "shortest_distances_of_other_pairs_Å": {"Mg–Mg": 2.97, "Mg–V": 2.97, "Mg–Nb": 3.01}, "lowest_mixture_of_other_formulas": [{"formula": "MgO", "space_group": "Fm-3m", "share_of_atoms": 0.915, "formation_energy_eV_per_atom": -3.047, "structure_is_from": "the Materials Project"}, {"formula": "Mg3Nb6O11", "space_group": "P-3m1", "share_of_atoms": 0.052, "formation_energy_eV_per_atom": -2.766, "structure_is_from": "the Materials Project"}, {"formula": "MgV2O4", "space_group": "I4_1/a", "share_of_atoms": 0.024, "formation_energy_eV_per_atom": -2.7, "structure_is_from": "the Materials Project"}, {"formula": "V", "share_of_atoms": 0.009}], "energy_above_that_mixture_meV_per_atom": 50}, "structure": {"cell": {"a": 8.457, "c": 8.454}, "sites": [["Mg", "1a", 0, 0, 0], ["Mg", "1c", 0.5, 0.5, 0], ["Mg", "2e", 0, 0.5, 0.5], ["Mg", "2f", 0, 0.5, 0], ["Mg", "4j", 0.2502, 0.2502, 0], ["Mg", "4k", 0.2515, 0.2515, 0.5], ["Mg", "8s", 0.252, 0, 0.248], ["Mg", "8t", 0.2497, 0.5, 0.2494], ["Nb", "1b", 0, 0, 0.5], ["V", "1d", 0.5, 0.5, 0.5], ["O", "2g", 0, 0, 0.2375], ["O", "2h", 0.5, 0.5, 0.2454], ["O", "4i", 0, 0.5, 0.2478], ["O", "4l", 0.2515, 0, 0], ["O", "4m", 0.2622, 0, 0.5], ["O", "4n", 0.25, 0.5, 0], ["O", "4o", 0.2469, 0.5, 0.5], ["O", "8r", 0.25, 0.25, 0.2503]], "relaxed_in": "r²SCAN+U (U = 1 eV on V)", "before_relaxation": {"source": "a calculated one from the Materials Project", "space_group": "P4/mmm", "cell": {"a": 8.568, "c": 8.565}, "sites": [["Mg", "1a", 0, 0, 0], ["Mg", "1c", 0.5, 0.5, 0], ["Mg", "2e", 0, 0.5, 0.5], ["Mg", "2f", 0, 0.5, 0], ["Mg", "4j", 0.2502, 0.2502, 0], ["Mg", "4k", 0.2513, 0.2513, 0.5], ["Mg", "8s", 0.2519, 0, 0.2483], ["Mg", "8t", 0.2495, 0.5, 0.2494], ["Nb", "1b", 0, 0, 0.5], ["V", "1d", 0.5, 0.5, 0.5], ["O", "2g", 0, 0, 0.2376], ["O", "2h", 0.5, 0.5, 0.245], ["O", "4i", 0, 0.5, 0.2481], ["O", "4l", 0.2514, 0, 0], ["O", "4m", 0.262, 0, 0.5], ["O", "4n", 0.25, 0.5, 0], ["O", "4o", 0.2464, 0.5, 0.5], ["O", "8r", 0.25, 0.25, 0.2504]]}}, "notes_on_the_results": {"notes": ["Through its 6 O, each Mg shares edges with 10 to 12 Mg, 0 to 1 Nb and 0 to 1 V, and corners with 2 to 6 Mg (Mg–O–Mg 175 to 180°), 0 to 2 Nb and 0 to 2 V. Through its 6 O, Nb shares edges with 12 Mg, and corners with 6 Mg. Through its 6 O, V shares edges with 12 Mg, and corners with 6 Mg.", "No other structure of this formula was found to lie lower.", "The lowest calculated mixture of competing phases rests on the fitted energy of V, with which that metal's compounds are usually off by 0.1 eV for each of its atoms, and seldom by over 0.3. Alloys and other metal-rich compounds of V are left out in r²SCAN+U, and one of them might lower the mixture.", "Occupations of the d shells' natural orbitals, out of 1 for each spin, with U = 1 eV on V: V, majority 0.99 × 3, 0.16 × 2 and minority 0.14, 0.13, 0.05 × 3.", "Whether the band gap is direct is left open, since the calculated cell is nearly 32 copies of a smaller one, whose bands it folds together.", "The crystal has moments on Nb, which has no U, and in our tests on such compounds the gap in r²SCAN+U was typically a third of HSE06's."]}, "run_times": {"relaxation_and_ground_state": ["The learned potential PET-OMat, first guess at the structure, which DFT may not use (64 atoms): 9 s on 4 vCPUs (Intel Xeon).", "r²SCAN+U single point, 11 runs (spin-polarised): from 23 s (64 atoms, 3×3×3 k-mesh, light settings) to 4.0 min (128 atoms, 8 k-points, light settings) on 4 vCPUs, summing to 19 min.", "r²SCAN+U single point (128 atoms, 75 k-points, spin-polarised): 6 s on one H100 GPU.", "r²SCAN+U relaxation (64 atoms, 3×3×3 k-mesh, spin-polarised, 5 steps): 6 s on one H100 GPU.", "r²SCAN+U single point (64 atoms, 3×3×3 k-mesh, light settings): 3.0 min on 4 vCPUs (AMD EPYC 7R32).", "r²SCAN+U single point (64 atoms, 3×3×3 k-mesh, light settings): 2.3 min on 16 vCPUs (AMD EPYC).", "r²SCAN+U single point with band energies, 2 runs (64 atoms, 150 k-points, spin-polarised): 5 s (bands at 18 k-points) and 6 s (bands at 53 k-points) on one H100 GPU.", "r²SCAN+U single point with band energies (64 atoms, 150 k-points, bands at 35 k-points, spin-polarised): 1.7 min on 16 vCPUs (Intel Xeon 6975P-C).", "Together these used 2.5 vCPU-hours and 23 s of an H100."]}}